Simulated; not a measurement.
{"material": "amorphous SiO₂/largely crystalline HfO₂ with an oxide layer of 50% B and 50% Bi", "family": "dipole layers between amorphous silica and largely crystalline hafnia", "design": {"dopant": "Bi", "codopant": "B", "share": 50}, "added_cations_1e14_per_cm2": {"B": 3.63, "Bi": 3.63}, "method": "Learned potentials made this structure. NEP89 quenched the two films, and PET-MAD relaxed them, and then, with every mass set to 25 u, melted the middle of the stack at 5000 K, held it at 3200 K for 4.5 ps, cooled it to 1400 K in 9 ps and then to 100 K, and relaxed it. r²SCAN at 500 eV (PAW, Γ point, dipole correction) then relaxed it for up to 12 steps, towards 0.12 eV/Å. Atoms tagged 0 stayed where the potentials put them, and those tagged 2 moved as one body. The undoped stacks' and crystalline oxides' values were calculated beforehand in the DFT code, with the same PAW files. A threshold shift is the vacuum step of a blank, which is the same stack with a layer of HfO₂, less this stack's.", "check_against_measurements": "This method missed its check: for six elements, differences between mean shifts were 0.32 V off, where 0.25 was allowed and predicting no change gives 0.44. That supports a large change's direction, and not its size. The other quantities are unchecked. No measured shift was compared for B. No measured shift was compared for Bi.", "limits": "There is no silicon channel, gate metal or fixed charge, and the layer was put at the interface by hand. The potentials have no explicit long-range electrostatics. PET-MAD's energies favour large dipoles more than r²SCAN's do, so it probably exaggerates differences between layers. The slab's free faces can set its gap. The melt's height is fixed by an assumed volume for each oxide, which the added thickness mostly repeats.", "note": "This is one small glass. Its step scatters from glass to glass by 0.6 to 1.2 V, depending on the layer, so only the mean of many is a prediction. A state's shares are as the DFT code divides it among the atoms, and another division would give other shares.", "zero_of_the_shifts": "The blank only adds HfO₂ to HfO₂, which should shift nothing, yet its vacuum step lies 0.26 ± 0.05 V from that of the stack with no layer, for an unknown cause. So the zero of these shifts is unsure by about that much, and those from the blank were mostly more negative than the measured ones.", "threshold_shift_of_all_cells_V": {"mean": -0.601, "standard_error": 0.066, "cells": 128, "mean_from_the_stack_with_no_layer": -0.336}, "r2SCAN": {"vacuum_step_hafnia_less_silica_eV": -2.336, "slab_gap_eV": 3.849, "highest_filled_state_shares": {"Si": 0.03, "O": 0.83, "Hf": 0.0, "B": 0.01, "Bi": 0.13}, "lowest_empty_state_shares": {"Si": 0.01, "O": 0.43, "Hf": 0.14, "B": 0.01, "Bi": 0.41}, "threshold_shift_V": 0.642, "largest_force_left_eV_per_angstrom": 0.056, "dopants": {"B": {"effective_coordination_number": 2.97, "oxygen_bond_angstrom": 1.373, "share_of_its_oxygens_on_Si": 0.0, "share_of_its_oxygens_on_Hf": 0.7}, "Bi": {"effective_coordination_number": 3.39, "oxygen_bond_angstrom": 2.181, "share_of_its_oxygens_on_Si": 0.57, "share_of_its_oxygens_on_Hf": 0.57}}, "Si_O_Si_bridges": 41, "oxygens_on_one_Si": 14, "O_O_bonds": 0}, "structure_from_the_learned_potentials": {"cell_angstrom": [10.5, 10.5, 29.0], "elements": "Si O O O O O Si O O O O O Si Si O Si O O O Si O O O Si O Si Si Si O O Si Si O Si Si Si O O O Si Si O Si O O Si O O O O O Si O Si O O O O Si O Si O Si O O O O O O O O O O O O O O O Hf Hf O O O O O Hf Hf Hf Hf O O O O O O O Hf O Hf Hf O Hf O Hf Hf O O O O O Hf O O O O O O Hf O O O Hf O O Hf Hf O Hf O O Hf O Hf Hf O Hf O O O O O O Hf Hf O O B B O Bi Bi O O O O O O B Bi O O B O Bi", "tags": "11011111001111111000010010000111011000100000100000101010101000101110011111122212122121211121221121222221222111211212211212111112221221221112221111111111111111111111", "positions_angstrom": [[9.704, 2.795, 11.31], [3.684, 5.351, 20.184], [5.498, 1.942, 7.667], [5.065, 8.646, 11.634], [4.864, 1.146, 12.099], [3.548, 8.172, 9.545], [2.537, 6.931, 9.28], [9.054, 8.522, 15.468], [8.62, 5.064, 6.567], [3.021, 6.167, 7.873], [1.962, 2.962, 14.496], [7.056, 5.137, 11.49], [5.011, 7.936, 10.212], [5.474, 5.092, 11.185], [5.257, 6.317, 10.12], [9.019, 8.258, 12.125], [0.703, 7.251, 15.385], [2.45, 4.68, 5.664], [6.457, 4.384, 7.896], [3.416, 8.642, 6.128], [3.221, 0.674, 7.307], [8.223, 5.826, 9.112], [1.993, 8.897, 6.924], [6.089, 3.212, 6.845], [7.654, 8.404, 13.001], [8.752, 9.887, 7.189], [2.376, 6.126, 6.358], [6.188, 8.374, 7.679], [5.011, 3.895, 5.841], [2.82, 2.769, 11.922], [2.894, 6.029, 12.283], [4.17, 2.285, 11.19], [9.232, 0.253, 5.89], [8.428, 5.538, 10.686], [7.68, 9.112, 18.096], [0.744, 7.982, 7.451], [3.233, 3.182, 7.66], [9.786, 8.64, 7.362], [1.06, 7.534, 8.978], [7.53, 5.58, 7.683], [8.826, 3.444, 6.468], [0.48, 1.343, 7.507], [0.002, 1.269, 5.948], [3.533, 9.895, 5.098], [2.483, 6.142, 10.7], [3.462, 3.5, 6.06], [7.404, 2.807, 5.997], [4.726, 8.61, 7.061], [8.807, 0.345, 8.508], [3.287, 2.171, 5.154], [9.098, 9.615, 11.254], [3.953, 1.818, 8.209], [10.318, 1.954, 10.045], [2.821, 0.724, 5.701], [1.847, 4.984, 12.934], [9.991, 2.781, 5.54], [5.094, 3.565, 10.762], [9.069, 2.975, 8.01], [10.478, 8.53, 14.654], [6.768, 6.92, 7.261], [9.789, 1.638, 8.567], [0.836, 6.633, 6.52], [1.728, 3.358, 12.966], [7.237, 9.408, 7.015], [3.788, 1.56, 9.767], [9.475, 4.334, 10.861], [0.295, 2.812, 12.497], [3.229, 7.18, 5.447], [1.272, 0.677, 5.186], [9.031, 6.891, 11.282], [6.12, 5.372, 19.36], [6.148, 8.615, 9.271], [1.48, 3.711, 18.457], [8.872, 5.372, 20.32], [8.623, 1.624, 20.293], [10.087, 5.358, 23.853], [2.03, 5.363, 23.892], [7.598, 3.615, 22.084], [2.339, 1.814, 18.766], [0.882, 0.108, 23.473], [8.332, 2.13, 11.794], [10.124, 3.607, 21.896], [2.031, 8.857, 23.892], [3.918, 0.223, 18.299], [4.831, 5.369, 23.834], [10.072, 0.149, 19.772], [3.462, 8.862, 22.358], [10.247, 3.881, 19.651], [2.132, 5.688, 18.643], [9.297, 8.836, 20.319], [4.833, 1.869, 23.836], [3.922, 8.938, 20.182], [10.124, 7.109, 21.896], [4.873, 7.114, 21.876], [6.459, 9.001, 19.293], [8.501, 3.195, 18.606], [8.715, 5.365, 22.38], [6.59, 4.732, 15.199], [8.714, 1.865, 22.38], [0.882, 7.11, 23.475], [7.6, 7.117, 22.085], [6.123, 0.117, 23.468], [4.832, 8.866, 23.832], [2.782, 8.944, 18.26], [0.883, 3.609, 23.475], [2.344, 0.109, 22.074], [4.872, 3.612, 21.88], [4.43, 5.454, 12.379], [1.306, 10.362, 18.699], [5.143, 9.48, 14.286], [6.124, 3.616, 23.467], [0.943, 5.468, 20.266], [1.314, 7.626, 18.851], [7.272, 5.367, 23.897], [3.824, 1.861, 20.263], [2.346, 3.612, 22.078], [10.087, 8.865, 23.852], [5.136, 7.017, 19.763], [8.483, 7.64, 18.107], [2.034, 1.858, 23.892], [2.376, 5.376, 16.519], [6.124, 7.117, 23.464], [2.909, 8.647, 16.337], [10.289, 5.636, 18.076], [6.956, 8.987, 14.837], [2.821, 6.999, 15.322], [6.437, 2.056, 19.431], [3.463, 1.862, 22.36], [7.274, 1.868, 23.902], [7.596, 0.118, 22.086], [5.059, 3.724, 19.68], [7.272, 8.868, 23.898], [3.462, 5.364, 22.36], [5.159, 0.142, 19.786], [2.343, 7.112, 22.073], [8.714, 8.868, 22.379], [4.632, 6.169, 15.256], [3.949, 3.356, 18.095], [9.12, 2.108, 15.092], [4.871, 0.115, 21.879], [10.092, 1.859, 23.849], [10.122, 0.105, 21.893], [9.977, 6.956, 19.727], [3.003, 3.461, 16.134], [2.821, 7.322, 13.276], [7.8, 0.374, 14.066], [7.934, 1.676, 14.588], [6.044, 3.474, 15.052], [4.736, 3.242, 15.313], [9.1, 6.402, 16.373], [7.405, 0.252, 11.815], [3.832, 7.076, 18.308], [0.644, 1.949, 19.915], [0.686, 9.985, 14.804], [6.851, 9.486, 16.785], [6.803, 2.432, 14.614], [6.836, 7.015, 15.479], [7.839, 2.316, 19.362], [0.009, 0.918, 16.163], [2.075, 1.752, 16.76], [10.319, 8.165, 13.098], [5.964, 5.977, 15.3], [8.764, 10.339, 18.264], [3.805, 9.829, 12.82]]}, "structure_after_r2SCAN": {"cell_angstrom": [10.5, 10.5, 29.0], "elements": "Si O O O O O Si O O O O O Si Si O Si O O O Si O O O Si O Si Si Si O O Si Si O Si Si Si O O O Si Si O Si O O Si O O O O O Si O Si O O O O Si O Si O Si O O O O O O O O O O O O O O O Hf Hf O O O O O Hf Hf Hf Hf O O O O O O O Hf O Hf Hf O Hf O Hf Hf O O O O O Hf O O O O O O Hf O O O Hf O O Hf Hf O Hf O O Hf O Hf Hf O Hf O O O O O O Hf Hf O O B B O Bi Bi O O O O O O B Bi O O B O Bi", "tags": "11011111001111111000010010000111011000100000100000101010101000101110011111122212122121211121221121222221222111211212211212111112221221221112221111111111111111111111", "positions_angstrom": [[9.808, 2.704, 11.346], [4.005, 4.988, 20.2], [5.498, 1.942, 7.667], [5.195, 8.439, 11.672], [5.04, 0.988, 12.021], [3.589, 8.107, 9.605], [2.545, 6.905, 9.288], [9.344, 8.268, 15.48], [8.62, 5.064, 6.567], [3.021, 6.167, 7.873], [2.112, 2.821, 14.522], [7.143, 5.128, 11.476], [5.071, 7.825, 10.207], [5.573, 5.006, 11.132], [5.312, 6.209, 10.048], [9.258, 8.091, 12.122], [0.953, 6.953, 15.367], [2.45, 4.68, 5.664], [6.457, 4.384, 7.896], [3.416, 8.642, 6.128], [3.221, 0.674, 7.307], [8.262, 5.786, 9.101], [1.993, 8.897, 6.924], [6.089, 3.212, 6.845], [7.902, 8.184, 13.015], [8.752, 9.887, 7.189], [2.376, 6.126, 6.358], [6.188, 8.374, 7.679], [5.011, 3.895, 5.841], [3.029, 2.669, 12.004], [2.99, 5.942, 12.256], [4.326, 2.172, 11.186], [9.232, 0.253, 5.89], [8.52, 5.46, 10.656], [7.975, 8.766, 18.114], [0.744, 7.982, 7.451], [3.233, 3.182, 7.66], [9.786, 8.64, 7.362], [1.081, 7.538, 8.984], [7.53, 5.58, 7.683], [8.826, 3.444, 6.468], [0.48, 1.343, 7.507], [0.002, 1.269, 5.948], [3.533, 9.895, 5.098], [2.495, 6.078, 10.702], [3.462, 3.5, 6.06], [7.404, 2.807, 5.997], [4.726, 8.61, 7.061], [8.807, 0.345, 8.508], [3.287, 2.171, 5.154], [9.338, 9.492, 11.324], [3.953, 1.818, 8.209], [10.347, 1.882, 10.046], [2.821, 0.724, 5.701], [2.007, 4.885, 12.995], [9.991, 2.781, 5.54], [5.256, 3.451, 10.759], [9.069, 2.975, 8.01], [10.752, 8.254, 14.639], [6.768, 6.92, 7.261], [9.789, 1.638, 8.567], [0.836, 6.633, 6.52], [1.897, 3.255, 12.991], [7.237, 9.408, 7.015], [3.818, 1.538, 9.767], [9.505, 4.211, 10.858], [0.469, 2.757, 12.464], [3.229, 7.18, 5.447], [1.272, 0.677, 5.186], [9.237, 6.764, 11.229], [6.423, 5.004, 19.365], [6.167, 8.576, 9.276], [1.785, 3.366, 18.415], [9.197, 5.013, 20.332], [8.943, 1.263, 20.309], [10.428, 4.994, 23.867], [2.371, 4.999, 23.906], [7.939, 3.251, 22.098], [2.649, 1.454, 18.76], [1.223, -0.256, 23.487], [8.503, 1.99, 11.941], [10.466, 3.243, 21.91], [2.372, 8.493, 23.906], [4.217, -0.132, 18.316], [5.173, 5.005, 23.848], [10.382, -0.21, 19.79], [3.804, 8.498, 22.372], [10.56, 3.521, 19.64], [2.445, 5.348, 18.647], [9.622, 8.476, 20.337], [5.174, 1.505, 23.85], [4.245, 8.579, 20.199], [10.465, 6.745, 21.91], [5.214, 6.75, 21.89], [6.775, 8.644, 19.322], [8.798, 2.833, 18.622], [9.056, 5.001, 22.394], [6.815, 4.439, 15.207], [9.056, 1.501, 22.394], [1.224, 6.746, 23.489], [7.941, 6.753, 22.099], [6.464, -0.247, 23.482], [5.173, 8.503, 23.846], [3.088, 8.586, 18.288], [1.225, 3.245, 23.489], [2.685, -0.255, 22.088], [5.213, 3.248, 21.894], [4.513, 5.356, 12.309], [1.616, 9.999, 18.734], [5.421, 9.304, 14.297], [6.466, 3.252, 23.481], [1.251, 5.097, 20.253], [1.629, 7.275, 18.889], [7.613, 5.003, 23.911], [4.136, 1.499, 20.275], [2.688, 3.248, 22.092], [10.428, 8.502, 23.866], [5.454, 6.648, 19.772], [8.79, 7.307, 18.108], [2.375, 1.495, 23.906], [2.689, 5.082, 16.535], [6.466, 6.753, 23.479], [3.181, 8.294, 16.369], [10.592, 5.319, 18.057], [7.204, 8.717, 14.844], [3.073, 6.696, 15.291], [6.749, 1.683, 19.458], [3.805, 1.498, 22.374], [7.616, 1.504, 23.916], [7.937, -0.245, 22.1], [5.358, 3.362, 19.679], [7.613, 8.504, 23.912], [3.804, 5.0, 22.374], [5.467, -0.209, 19.793], [2.685, 6.748, 22.087], [9.055, 8.504, 22.393], [4.915, 5.967, 15.168], [4.238, 2.978, 18.105], [9.365, 1.792, 15.234], [5.212, -0.249, 21.893], [10.433, 1.495, 23.863], [10.464, -0.258, 21.907], [10.284, 6.601, 19.718], [3.195, 3.141, 16.154], [2.984, 7.214, 13.285], [8.064, 0.11, 14.127], [8.178, 1.384, 14.71], [6.255, 3.183, 15.102], [4.928, 2.985, 15.315], [9.406, 6.109, 16.335], [7.626, 0.096, 11.888], [4.147, 6.724, 18.332], [0.96, 1.604, 19.902], [0.998, 9.688, 14.805], [7.13, 9.15, 16.817], [7.025, 2.112, 14.773], [7.135, 6.722, 15.449], [8.145, 1.951, 19.38], [0.249, 0.529, 16.223], [2.308, 1.386, 16.753], [10.561, 7.921, 13.084], [6.235, 5.706, 15.261], [9.063, 9.986, 18.296], [4.023, 9.678, 12.874]]}, "run_times": ["melt and quench of 2 cells with the learned potential PET-MAD, 64 runs (164 atoms): 2,165 to 8,249 s each on 4 vCPUs (AMD EPYC, Intel Xeon).", "r²SCAN relaxation, 128 runs (164 atoms): 113 to 926 s each on 16 vCPUs (AMD EPYC, Intel Xeon).", "HSE06 single point, 4 runs (164 atoms): 850 to 1,168 s each on 16 vCPUs (Intel Xeon)."]}